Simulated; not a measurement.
{"formula": "BiO(NO3)", "space_group": "Pcca", "property": "electronic permittivity and Born charges", "method": {"name": "HSE06 perturbation theory, with the ions held, on the structure from r²SCAN+rVV10", "program": "dft", "known_error": "In our tests of HSE06 on 19 crystals without moments, the electronic permittivity was typically 2% from the measured one, and at worst 35% too low."}, "notes": ["The indices and the reflectance, at normal incidence, hold well below the gap and above the vibrations, and the polarisability is by Clausius and Mossotti's relation. A single permittivity is a mean over directions, and the single index and the reflectance follow from the mean electronic permittivity. The principal indices are listed lowest first, and the birefringence is their spread.", "Tensors have x along a and y in the plane of a and b, and a Born tensor is that of the atom at its site's listed position, with a row for each direction of the field. An element's sites are numbered in the structure's order.", "The structure's stability wasn't tested in HSE06.", "The values leave out spin–orbit coupling.", "The remaining notes are on the crystal's structure and ground state.", "Without spin–orbit coupling, a wide gap in r²SCAN+rVV10 of an oxide of Bi is typically within about 10% of the measured edge of absorption.", "With spin–orbit coupling a gap in r²SCAN+rVV10 is usually too narrow, so it needn't be nearer the real one than the gap without."], "caution": "Some of these results are doubtful; see the notes after them.", "structure": {"cell": {"a": 5.63, "b": 9.223, "c": 5.646}, "sites": [["Bi", "4c", 0, 0.1321, 0.25], ["N", "4c", 0, 0.6366, 0.25], ["O", "4c", 0, 0.5067, 0.25], ["O", "4d", 0.25, 0, 0.0141], ["O", "8f", 0.1351, 0.2896, 0.8878]], "relaxed_in": "r²SCAN+rVV10", "starting_structure": "a guess, made by putting other elements into another crystal's structure, and relaxing or resizing it with learned potentials"}, "values": {"electronic_permittivity": 4.28, "refractive_index": 2.07, "principal_refractive_indices": [2.061, 2.07, 2.074], "birefringence": 0.013, "reflectance_below_the_gap": 0.121, "electronic_polarisability_Å3_per_formula_unit": 9.14, "electronic_permittivity_tensor": [[4.29, 0, 0], [0, 4.25, 0], [0, 0, 4.3]], "born_charges_e": [{"site": "Bi", "mean": 4.71, "tensor": [[5.13, 0, 0.13], [0, 3.84, 0], [-0.33, 0, 5.16]]}, {"site": "N", "mean": 2.62, "tensor": [[1.87, 0, 2.15], [0, 4.04, 0], [2.14, 0, 1.94]]}, {"site": "O1", "mean": -1.1, "tensor": [[-0.37, 0, -0.37], [0, -2.53, 0], [-0.33, 0, -0.39]]}, {"site": "O2", "mean": -2.83, "tensor": [[-3.25, 0.19, 0], [0.24, -1.96, 0], [0, 0, -3.27]]}, {"site": "O3", "mean": -1.7, "tensor": [[-1.69, 0.86, -0.62], [0.8, -1.7, 0.81], [-0.61, 0.86, -1.72]]}]}, "ground_state": {"method": "r²SCAN+rVV10", "program": "dft", "energy_above_hull_meV_per_atom": 0, "magnetic_order": "none"}, "notes_on_the_results": {"notes": ["Those differ slightly, which adds to the error of any difference between the runs, and can by itself fail a check.", "The field's k-mesh was a little too coarse. So HSE06's response is corrected by two thirds of the change that r²SCAN shows from that mesh to a converged one, since HSE06's electronic permittivity changed by about that share in our tests. Uncorrected, the mean electronic permittivity is 4.19.", "Light that passes straight through the layers has indices of 2.070 and 2.074, which differ by 0.003."]}, "run_times": {"this_property": ["HSE06 single point (24 atoms, 8 k-points): 9 s on 16 vCPUs (AMD EPYC).", "HSE06 DFPT permittivity and Born charges with their ground state (24 atoms, 8 k-points): 10 min on 16 vCPUs (Intel Xeon).", "r²SCAN DFPT permittivity and Born charges with their ground state (24 atoms, 8 k-points): 2.9 min on 4 vCPUs (Intel Xeon).", "r²SCAN DFPT permittivity and Born charges with their ground state (24 atoms, 36 k-points, further k-points of its own for the field's response): 15 s on 16 vCPUs (AMD EPYC).", "Together these used 3.1 vCPU-hours."]}}